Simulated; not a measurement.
{"formula": "PdPt6In", "space_group": "P4/mmm", "property": "relaxed structure and formation energy", "method": {"name": "r²SCAN", "program": "our DFT code", "known_error": "On alloys and other crystals with few anions or none in our tests, it missed measured formation enthalpies by 0.05 eV per atom and volumes by 1.5% on average. Its competing phases and elements may have used any of our builds. Put on one zero, their energies agreed within 0.13 meV per atom in nine of ten, but about one magnetic run in fifty ended in another state."}, "notes": ["A learned potential took the relaxation's first steps, and DFT finished it. No distortion of lower symmetry was looked for, except any that an order of spins or orbitals brings, so the crystal may be unstable against one.", "The values with spin–orbit coupling rest on a further run, with no atom moved. All the others leave it out. In our tests on six compounds, our DFT code and VASP differed by 0.01 eV per atom on average in the coupling's effect on the formation energy.", "The hull is built from a list of measured and predicted phases of these elements, in the same method. Most of those were relaxed by a learned potential and then loosely by DFT, which in a few left the potential's cell as it was.", "In our tests the cohesive energies of 22 transition metals missed by 0.4 eV per atom on average, and a compound carries its elements' errors in proportion.", "The states at the Fermi level are averaged over about 0.1 eV.", "A label such as Pt1 counts that element's sites, in the structure's order.", "The formation energy is relative to fcc Pd (ferromagnetic in r²SCAN, unlike the real metal; the moments lower that metal by about 10 meV per Pd atom), fcc Pt and tetragonal In.", "Our list of phases has no other structure of this formula, so none was compared."], "structure": {"cell": {"a": 3.98, "c": 7.911}, "sites": [["Pd", "1a", 0, 0, 0], ["Pt", "1c", 0.5, 0.5, 0], ["Pt", "1d", 0.5, 0.5, 0.5], ["Pt", "4i", 0, 0.5, 0.2466], ["In", "1b", 0, 0, 0.5]], "relaxed_in": "r²SCAN", "before_relaxation": {"source": "a calculated one from the Alexandria database", "space_group": "P4/mmm", "cell": {"a": 3.994, "c": 8.054}, "sites": [["Pd", "1a", 0, 0, 0], ["Pt", "1c", 0.5, 0.5, 0], ["Pt", "1d", 0.5, 0.5, 0.5], ["Pt", "4i", 0, 0.5, 0.2463], ["In", "1b", 0, 0, 0.5]]}}, "values": {"formation_energy_eV_per_atom": -0.225, "energy_above_hull_meV_per_atom": 13, "cohesive_energy_eV_per_atom": 5.3, "band_gap_eV": 0.0, "states_at_fermi_level_per_eV_per_atom": 1.07, "unenhanced_sommerfeld_coefficient_mJ_per_K2_per_mol_of_atoms": 2.53, "density_g_per_cm3": 18.44, "volume_Å3_per_atom": 15.67, "magnetic_order": "none", "formation_energy_with_spin_orbit_eV_per_atom": -0.206, "band_gap_with_spin_orbit_eV": 0.0, "states_at_fermi_level_with_spin_orbit_per_eV_per_atom": 1.07, "dimensions_of_bonding": 3, "is_polar": false, "nearest_neighbours_Å": {"Pd–Pt": 2.79, "Pt–Pt": 2.79, "Pt–In": 2.81}, "neighbours": {"Pd": "12 Pt (8 at 2.79 and 4 at 2.81 Å) [cuboctahedron]", "Pt1": "8 Pt at 2.79 Å and 4 Pd at 2.81 Å [cuboctahedron]", "Pt2": "4 In at 2.81 Å and 8 Pt at 2.82 Å [cuboctahedron]", "Pt3": "2 Pd at 2.79 Å, 8 Pt (2 at 2.79, 4 at 2.81 and 2 at 2.82 Å) and 2 In at 2.82 Å [cuboctahedron]", "In": "12 Pt (4 at 2.81 and 8 at 2.82 Å) [cuboctahedron]"}, "shortest_distances_of_other_pairs_Å": {"Pd–In": 3.96, "Pd–Pd": 3.98, "In–In": 3.98}, "lowest_mixture_of_other_formulas": [{"formula": "Pd2Pt6In", "space_group": "P4_2/mnm", "share_of_atoms": 0.562, "formation_energy_eV_per_atom": -0.23, "structure_is_by_analogy": true}, {"formula": "Pt3In", "space_group": "Pm-3m", "share_of_atoms": 0.25, "formation_energy_eV_per_atom": -0.433, "structure_is_from": "the Materials Project"}, {"formula": "Pt", "share_of_atoms": 0.188}], "energy_above_that_mixture_meV_per_atom": 13}, "notes_on_the_results": {"notes": ["The relaxed crystal is itself among the listed phases, one from Alexandria.", "No lower state came from starting with parallel or opposed spins."]}, "run_times": {"relaxation_and_ground_state": ["The learned potential PET-MAD, first guess at the structure, which DFT may not use (8 atoms): 10 s on 4 vCPUs (Intel Xeon).", "Our DFT code, r²SCAN single point, 17 runs (8 atoms): from 8 s (294 k-points, light settings) to 21 s (294 k-points, spin-polarised, light settings) on 4 vCPUs (AMD EPYC), summing to 4.0 min.", "Our DFT code, r²SCAN relaxation (8 atoms, 294 k-points, 5 steps): 8 s on 4 vCPUs (AMD EPYC).", "Our DFT code, r²SCAN relaxation (8 atoms, 810 k-points, 4 steps): 10 s on 16 vCPUs (AMD EPYC).", "Our DFT code, r²SCAN single point with band energies (8 atoms, 384 k-points, bands at 178 k-points): 18 s on 4 vCPUs (AMD EPYC).", "Our DFT code, r²SCAN single point with density of states (8 atoms, 144 k-points, 1,152-point k-mesh for the density of states): 16 s on 4 vCPUs (AMD EPYC).", "Our DFT code, r²SCAN+SOC single point with density of states (8 atoms, 144 k-points, 1,152-point k-mesh for the density of states): 18 s on 16 vCPUs (AMD EPYC).", "Together these used 27 vCPU-minutes."]}}